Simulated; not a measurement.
{"material": "amorphous In₄₁Sn₃₂Zn₂₇ oxide", "family": "amorphous oxide semiconductors", "design": {"base": "In", "second": "Zn", "second_percent": 27, "third": "Sn", "third_percent": 32, "fourth": null, "fourth_percent": 0}, "nominal_atomic_percent": {"In": 16.24, "O": 60.4, "Sn": 12.67, "Zn": 10.69}, "method": "One cell of this glass, which learned potentials quenched from the melt and DFT then relaxed. One cell's values scatter about the glass's. Springs kept the hot anions from pairing. So fast a quench leaves more disorder than a real glass has, and the composition may really crystallise or unmix. VASP then calculated the cells in r²SCAN+rVV10 at one k-point, without spin. A cell counts as relaxed if no force is over 0.15 eV/Å. A learned potential proposes how the ions follow a strain or a field, and directions in which it slides are pinned. That can leave one cell's modulus a fifth too high. The moduli are Voigt's averages, an upper bound. Neighbours are counted within 1.32 times the cation's usual distance to its three nearest anions, and their means are over the cations. The mean bond length averages each kind of bond's median. The formation energy is from the elements' crystals and molecules, whose runs had their own cutoff and k-meshes, with no correction. The electrons' responses are plain r²SCAN's. The spectrum is of independent electrons on a finer mesh, with the empty bands raised by HSE06's shift. Tauc's line is fitted where α is 30,000 to 200,000 per cm, and no gap is given where it ends well below the cells' lowest transitions. The index is at 633 nm, from ε∞ in a finite field, with that spectrum's dispersion.", "check_against_measurements": {"summary": "Against measurements on dense films and bulk glasses of oxides and oxynitrides, this method's mean error, and its root-mean-square error in a change, were: density 1% low and 5% (45 cases); Young's modulus 18% low and 21% (29 cases); index 1% high and 3% (34 cases); dielectric constant κ 3% low and 37% (76 cases); Tauc gap 13% low and 23% (31 cases, and 1 with no value). Over amorphous materials of all sorts, they were 1% high and 2% for 50 bond lengths, and 1% high and 13% for 53 coordination numbers. No formation energy or thermal conductivity was compared.", "properties": {"density": {"bar": "met", "least_change_taken_as_resolved": "12%"}, "Young's modulus": {"bar": "missed, with an error in a change of 21% (23% among films), against a bar of 11% and 64% for predicting no change", "least_change_taken_as_resolved": "26%"}, "refractive index": {"bar": "missed, with an error in a change of 4.1% among films, against a bar of 3.5% and 19% for predicting no change", "least_change_taken_as_resolved": "7%"}, "dielectric constant κ": {"bar": "missed, with an error in a change of 37% (45% among films), against a bar of 15% and 90% for predicting no change", "least_change_taken_as_resolved": "57%"}, "mean bond length": {"bar": "missed, with an error in a change of 2.7% among films, against a bar of 2% and 22% for predicting no change", "least_change_taken_as_resolved": "4%"}, "mean coordination number": {"bar": "missed, with an error in a change of 13% (15% among films), against a bar of 10% and 69% for predicting no change", "least_change_taken_as_resolved": "17%"}}}, "atoms_in_the_cell": {"In": 16, "O": 58, "Sn": 12, "Zn": 10}, "density_g_per_cm3": 6.63, "youngs_modulus_gpa": 121.528, "mean_coordination": 5.368, "mean_bond_length_angstrom": 2.091, "formation_energy_ev_per_atom": -1.729, "bulk_modulus_gpa": 116.001, "shear_modulus_gpa": 45.846, "failures": [], "structure_from_the_learned_potential": {"cubic_cell_side_angstrom": 10.685, "positions_angstrom": {"In": [[5.152, 4.772, 1.375], [3.477, 3.844, 4.307], [6.476, 1.199, 5.14], [5.328, 1.383, 1.284], [5.922, 3.462, 7.138], [9.564, 0.174, 6.102], [8.048, 6.365, 1.856], [0.687, 4.898, 6.698], [2.318, 9.627, 6.738], [8.555, 4.146, 4.58], [0.726, 1.883, 8.72], [5.331, 8.77, 3.171], [3.793, 6.497, 6.547], [4.318, 0.446, 8.899], [8.003, 0.821, 8.932], [6.165, 6.596, 9.07]], "O": [[8.446, 0.827, 4.572], [2.216, 2.221, 4.898], [3.564, 4.104, 0.198], [6.311, 9.77, 4.773], [6.936, 4.545, 3.189], [8.686, 2.128, 10.383], [4.375, 9.907, 7.157], [3.403, 0.991, 0.228], [6.783, 0.471, 7.272], [0.851, 2.95, 10.613], [9.609, 7.484, 0.853], [6.077, 0.513, 10.132], [6.117, 8.663, 8.99], [8.569, 6.87, 8.896], [6.336, 6.243, 0.488], [0.255, 0.417, 4.456], [2.518, 9.703, 4.637], [6.779, 1.215, 2.796], [6.937, 4.62, 8.558], [4.482, 7.437, 4.716], [8.748, 9.582, 9.509], [7.746, 5.767, 5.679], [9.448, 8.841, 3.828], [2.328, 0.732, 7.883], [4.346, 5.429, 3.159], [1.55, 4.015, 2.848], [1.447, 5.915, 10.383], [3.129, 9.099, 9.926], [1.144, 9.331, 1.666], [2.294, 7.639, 7.424], [10.41, 3.561, 5.275], [4.585, 1.957, 5.348], [4.453, 2.586, 8.253], [9.554, 2.69, 2.589], [6.374, 3.198, 0.773], [9.418, 5.798, 3.458], [9.372, 10.612, 1.58], [7.403, 2.955, 5.869], [1.886, 3.477, 7.8], [4.938, 4.74, 5.788], [10.12, 6.696, 6.499], [0.224, 9.484, 6.839], [6.898, 9.293, 1.758], [8.29, 8.951, 6.572], [0.368, 8.069, 9.379], [2.351, 5.285, 5.52], [3.968, 6.019, 8.778], [5.827, 7.143, 6.903], [1.276, 7.319, 3.676], [9.648, 1.438, 7.722], [1.264, 1.442, 2.147], [4.018, 2.715, 2.487], [0.38, 0.348, 10.26], [10.106, 4.714, 8.424], [4.218, 10.609, 2.569], [3.812, 8.081, 1.854], [6.946, 7.299, 3.427], [8.961, 4.898, 0.554]], "Sn": [[10.23, 1.686, 0.907], [10.135, 5.992, 10.068], [0.512, 2.348, 3.858], [3.014, 9.8, 1.117], [8.078, 10.232, 3.086], [10.246, 9.292, 0.222], [2.423, 2.871, 1.234], [6.007, 5.965, 4.56], [0.758, 9.26, 3.694], [6.251, 9.145, 6.925], [2.43, 7.317, 9.395], [9.68, 8.226, 7.83]], "Zn": [[3.424, 0.759, 4.178], [3.103, 6.986, 3.342], [9.011, 7.219, 4.886], [8.503, 5.427, 7.474], [6.889, 9.347, 10.55], [7.734, 3.834, 10.168], [3.274, 4.122, 9.02], [7.629, 2.899, 2.243], [3.06, 2.183, 6.745], [0.571, 5.632, 3.132]]}}, "structure_relaxed_by_dft": {"cubic_cell_side_angstrom": 10.665, "positions_angstrom": {"In": [[5.146, 4.771, 1.378], [3.475, 3.838, 4.302], [6.469, 1.205, 5.117], [5.32, 1.379, 1.277], [5.909, 3.436, 7.129], [9.541, 0.171, 6.093], [8.037, 6.363, 1.856], [0.69, 4.896, 6.692], [2.308, 9.606, 6.727], [8.543, 4.135, 4.563], [0.727, 1.886, 8.704], [5.31, 8.751, 3.159], [3.782, 6.484, 6.533], [4.308, 0.441, 8.879], [7.98, 0.819, 8.916], [6.159, 6.584, 9.05]], "O": [[8.44, 0.839, 4.56], [2.214, 2.216, 4.892], [3.556, 4.11, 0.207], [6.31, 9.753, 4.751], [6.909, 4.537, 3.182], [8.665, 2.125, 10.365], [4.362, 9.878, 7.136], [3.387, 0.999, 0.221], [6.765, 0.479, 7.247], [0.845, 2.959, 10.594], [9.593, 7.469, 0.857], [6.069, 0.507, 10.11], [6.106, 8.647, 8.957], [8.549, 6.846, 8.889], [6.33, 6.243, 0.486], [0.254, 0.416, 4.45], [2.521, 9.68, 4.625], [6.764, 1.219, 2.792], [6.919, 4.607, 8.538], [4.471, 7.435, 4.704], [8.738, 9.559, 9.477], [7.738, 5.752, 5.67], [9.428, 8.825, 3.818], [2.32, 0.728, 7.873], [4.333, 5.422, 3.156], [1.549, 4.005, 2.84], [1.456, 5.89, 10.359], [3.138, 9.091, 9.898], [1.138, 9.319, 1.662], [2.277, 7.611, 7.41], [10.399, 3.566, 5.267], [4.581, 1.963, 5.345], [4.449, 2.57, 8.257], [9.532, 2.693, 2.597], [6.348, 3.193, 0.759], [9.394, 5.788, 3.455], [9.346, 10.595, 1.578], [7.397, 2.954, 5.854], [1.886, 3.476, 7.781], [4.928, 4.729, 5.786], [10.11, 6.681, 6.498], [0.223, 9.458, 6.826], [6.875, 9.27, 1.752], [8.271, 8.923, 6.552], [0.381, 8.058, 9.365], [2.342, 5.284, 5.496], [3.972, 6.012, 8.769], [5.823, 7.121, 6.874], [1.264, 7.309, 3.662], [9.63, 1.434, 7.714], [1.262, 1.434, 2.146], [4.012, 2.699, 2.493], [0.383, 0.351, 10.24], [10.09, 4.692, 8.421], [4.214, 10.583, 2.561], [3.797, 8.055, 1.825], [6.936, 7.293, 3.424], [8.947, 4.877, 0.573]], "Sn": [[10.209, 1.689, 0.907], [10.121, 5.966, 10.062], [0.51, 2.34, 3.857], [3.003, 9.79, 1.108], [8.055, 10.21, 3.086], [10.225, 9.278, 0.219], [2.417, 2.869, 1.234], [5.999, 5.962, 4.565], [0.756, 9.248, 3.688], [6.234, 9.126, 6.894], [2.431, 7.307, 9.382], [9.655, 8.208, 7.825]], "Zn": [[3.424, 0.76, 4.17], [3.085, 6.965, 3.33], [8.99, 7.216, 4.889], [8.486, 5.401, 7.461], [6.876, 9.316, 10.529], [7.719, 3.83, 10.143], [3.275, 4.111, 9.006], [7.613, 2.903, 2.221], [3.052, 2.18, 6.734], [0.568, 5.612, 3.148]]}}, "run_times": ["melt and quench on the learned potential PET-MAD-S 1.6 (with VASP's single points, to correct its pressure), 6 runs (96 to 101 atoms): 2,698 to 7,292 s each on 16 vCPUs (AMD EPYC, Intel Xeon).", "r²SCAN+rVV10 relaxation in VASP, 6 runs (96 to 101 atoms): 718 to 2,511 s each on 16 vCPUs (AMD EPYC, Intel Xeon).", "r²SCAN response to a field in VASP, 4 runs (96 to 101 atoms): 1,849 to 3,486 s each on 16 vCPUs (AMD EPYC, Intel Xeon).", "r²SCAN+rVV10 force constants in VASP, 4 runs (96 to 101 atoms): 1,790 to 2,474 s each on 16 vCPUs (AMD EPYC).", "r²SCAN+rVV10 elastic constants in VASP, 6 runs (96 to 101 atoms): 2,598 to 7,004 s each on 16 vCPUs (AMD EPYC, Intel Xeon).", "HSE06 levels in VASP, 4 runs (96 to 101 atoms): 211 to 450 s each on 16 vCPUs (AMD EPYC, Intel Xeon).", "r²SCAN optical spectrum in VASP, 4 runs (96 to 101 atoms): 1,309 to 1,988 s each on 16 vCPUs (AMD EPYC, Intel Xeon)."]}